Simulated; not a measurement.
{"formula": "GaSCl", "space_group": "Pmn2_1", "property": "band gap", "method": {"name": "HSE06, without phonons or spin–orbit coupling, but for the values that name the coupling", "program": "dft", "known_error": "In our tests on crystals other than halides to which it gave 4 to 6 eV, HSE06 missed 14 measured band gaps by 0.4 eV on average, nearly always too narrow, and 28 edges of absorption by as much, either way."}, "values": {"band_gap_eV": 4.4, "gap_type": "direct", "valence_top_at": "Γ", "conduction_bottom_at": "Γ", "least_direct_gap_eV": 4.4, "band_gap_with_spin_orbit_eV": 4.38}, "structure": {"cell": {"a": 3.646, "b": 7.365, "c": 5.232}, "sites": [["Ga", "2a", 0, 0.1279, 0], ["S", "2a", 0, 0.8612, 0.2306], ["Cl", "2a", 0, 0.3653, 0.2337]], "relaxed_in": "r²SCAN+rVV10", "starting_structure": "a calculated one from the Alexandria database"}, "ground_state": {"method": "r²SCAN+rVV10", "program": "dft", "energy_above_hull_meV_per_atom": 0, "band_gap_eV": 3.61, "magnetic_order": "none"}, "notes_on_the_results": {"notes": ["The gap with spin–orbit coupling is HSE06's, less the 0.02 eV that the coupling takes from the gap in r²SCAN on this structure."]}, "run_times": {"this_property": ["HSE06 single point with band energies (6 atoms, 40 k-points, bands at 3 k-points): 9 s on 16 vCPUs (AMD EPYC).", "r²SCAN single point, 2 runs (6 atoms): 6 s (105 k-points) and 8 s (280 k-points) on 4 vCPUs (AMD EPYC).", "r²SCAN single point with band energies, 2 runs (6 atoms, 105 k-points): 6 s (bands at 16 k-points) and 9 s (bands at 104 k-points) on 4 vCPUs (AMD EPYC).", "r²SCAN+SOC single point with band energies (6 atoms, 105 k-points, with a search for the band edges over many further k-points): 18 s on 16 vCPUs (Intel Xeon).", "Together these used 9.1 vCPU-minutes.", "Of these, the runs added for a study of the band edges with spin–orbit coupling (methods run: r²SCAN, r²SCAN+SOC) used 6.7 vCPU-minutes.", "A calculation may also rest on runs that weren't added for it."]}}